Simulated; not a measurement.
{"formula": "Ba3MgTa2O9", "space_group": "P-3m1", "property": "point defect", "of": {"defect": "K on Ba's site", "site": ["Ba", "2d", "1/3", "2/3", 0.3363]}, "method": {"name": "r²SCAN supercell at one k-point, searched from several starting structures in PBEsol, corrected for its size, and set against HSE06's band edges", "program": "VASP 6.6.1, with our DFT code for the band edges and the permittivity, and pydefect 0.10.1 for the correction", "known_error": "Twenty-four acceptors' levels were 0.26 eV from measured ones on average, and mostly too deep, and localised holes were up to 0.8 eV too deep; formation energies were 0.5 eV off for Schottky and Frenkel pairs, nearly all in halides, and a like calculation of neutral oxygen vacancies was 0.8 eV off."}, "notes": ["Charges from +1 to −1 were calculated, in a supercell of 90 atoms whose images lie 10.0 Å apart. There, at one mean-value k-point, away from Γ, VASP relaxed nine defect structures with PBEsol, and then, with r²SCAN, the best at each charge that the defect held. A relaxation stops, often at its first step in the second functional, once it is predicted to gain under 4 meV more in the first or 8 meV in the second, and that gain is counted. One that runs out of steps may have up to 50 meV left. The size correction (after Kumagai and Oba) uses a static permittivity of 23 to 30 by axis. Of two sites it is on the one that is lowest at a charge of −1, by 0.11 eV in PBEsol. Its other charges were started only there, and on another site its levels may differ.", "Only the nearest neighbours are listed, so longer bonds may be left out. In such a compound of Ta, HSE06's gap may be too wide as well as too narrow, and the levels' depths err with it. The edges' error also passes into the formation energies of charged states, and of those with a shallow or localised carrier.", "The remaining notes are on the crystal's structure and ground state.", "In a wide-gap oxide of Ti, V, Nb, Ta, Mo or W, the gap in r²SCAN is typically 0 to 15% below the measured edge of absorption, by our tests."], "caution": "Some of these results are doubtful; see the notes after them.", "structure": {"cell": {"a": 5.781, "c": 7.103}, "sites": [["Ba", "1a", 0, 0, 0], ["Ba", "2d", "1/3", "2/3", 0.3363], ["Mg", "1b", 0, 0, 0.5], ["Ta", "2d", "1/3", "2/3", 0.823], ["O", "3e", 0.5, 0, 0], ["O", "6i", 0.1719, 0.8281, 0.6752]], "relaxed_in": "r²SCAN", "starting_structure": "a measured one from the Crystallography Open Database"}, "values": {"host_band_gap_eV": 4.86, "stable_charges": [0, -1], "further_charges_may_be_stable": true, "transition_levels": [{"charges": "0/-1", "above_valence_band_eV": 0.7, "below_conduction_band_eV": 4.16, "kind": "hole localised at the defect"}], "formation_energy_with_fermi_level_at_valence_band_top_eV": {"+1": 1.43, "0": 1.33, "-1": 2.03}, "formation_energy_with_fermi_level_in_mid_gap_eV": -0.4, "growth_for_these_energies": {"favours_the_defect": "most", "chemical_potentials_from_elements_at_0_K_eV": {"K": -1.9, "Ba": -5.26}, "in_equilibrium_with": ["O₂ gas at 1000 K and 1 bar", "solid MgO from the Materials Project", "solid K₂BaTa₂O₇ from OQMD"]}, "unpaired_electrons": {"0": 1, "-1": 0}, "capture_of_a_carrier": {"charge_before": 0, "captures": "electron", "zero_phonon_line_eV": 4.16, "relaxation_energy_eV": 1.22, "mean_phonon_energy_meV": 52, "huang_rhys_factor": 23.3, "classical_barrier_to_nonradiative_capture_eV": 1.78, "emission_peak_if_radiative_eV": 2.94, "emission_width_at_300_K_eV": 0.68}}, "ground_state": {"method": "r²SCAN", "program": "our DFT code", "energy_above_hull_meV_per_atom": 0, "magnetic_order": "none"}, "notes_on_the_results": {"notes": ["Aligned by the mean electrostatic potential, HSE06's valence-band top lies 0.75 eV below r²SCAN's, and its conduction-band bottom 0.28 eV above r²SCAN's, whose gap is 3.83 eV with the supercell's settings. These values leave out spin–orbit coupling, which narrows the ground state's gap by 0.09 eV. Unless it is said below, a deep level stays put while those edges move, so its depth changes by that edge's shift.", "At the level (0/−1) the hole is localised on a single O (one with 3 Ba, 1 K, 1 Mg and 1 Ta neighbours). Its energy is taken from the orbital that it empties, in the distorted cell with that orbital filled, since r²SCAN would spread it out, and moves with the valence-band top from r²SCAN to HSE06. It isn't known whether the defect can turn positive, since no starting structure put a second hole into the first one's distortion.", "At a charge of −1, it has 12 O at 2.94 Å, 4 Ta at 3.44 to 3.49 Å and 3 Mg at 3.52 Å, where Ba had 12 O at 2.90 Å, 4 Ta at 3.46 to 3.52 Å and 3 Mg at 3.53 Å. At a charge of 0 the defect has the localised hole. 68% of its orbital is on one O, with 16% on another O nearby. The first O's bond to Ta, of 1.92 Å, lengthens by 0.17 Å, its bond to Mg, of 2.11 Å, lengthens by 0.03 Å, its 3 bonds to Ba, of 2.85 to 2.88 Å, change by between −0.01 and +0.06 Å, and its bond to K, of 2.93 Å, lengthens by 0.02 Å.", "At a charge of +1 it or the atoms near it can rearrange, but the best such structure that was found misses being stable by 0.11 eV where it comes nearest: it has 11 O at 2.60 to 3.03 Å and 3 Ta at 3.42 Å, where Ba had 12 O at 2.90 Å and 4 Ta at 3.46 to 3.52 Å (of which 1 Ta is now 3.97 Å away and 1 O is now 3.21 Å away), and 2 O atoms have moved 0.7 Å towards the defect's site, and two O have formed a bond of 1.54 Å.", "At a charge of 0 the defect can capture an electron from the conduction-band bottom, which frees 4.16 eV. The atoms then move, by 2.9 amu^½ Å in mass-weighted distance, and give 1.22 eV to phonons, so the emission peaks at 2.94 eV. Of that relaxation, 0.34 eV is the correction for the cell's size, mostly for the ions' polarisation beyond it. The motion and its forces are only those within the cell. By the forces that set off that motion, the phonons' mean energy is 52 meV, and so the Huang–Rhys factor is 23. That makes the band 0.59 eV wide at half its height in the cold, and 0.68 eV at 300 K. The two states' parabolas cross 1.8 eV up, which is the classical barrier to capture without light. Any error in HSE06's gap passes into these energies. Stiff modes rule the phonons' mean energy, so the Huang–Rhys factor is a lower bound. In our tests in GaN, this method's emission peaks were 0.15 to 0.9 eV too low.", "By this method a hole also traps itself in the perfect crystal, by 0.50 eV, so no more than the rest of its depth binds it to the defect.", "O₂ is taken as no richer than at 1000 K and 1 bar, and all else is at 0 K. With the Fermi level less than 2.83 eV below the conduction-band bottom its energy is below zero, so it would form until it had pushed the Fermi level back."]}, "run_times": {"this_property": ["Our DFT code, r²SCAN single point (15 atoms, 4×4×4 k-mesh): 9 s on 4 vCPUs (AMD EPYC).", "Our DFT code, HSE06 single point with band energies (15 atoms, 36 k-points, bands at 1 k-point): 26 s on 16 vCPUs (AMD EPYC).", "Our DFT code, r²SCAN single point with band energies (15 atoms, 100 k-points, bands at 4 k-points): 12 s on 4 vCPUs (AMD EPYC).", "Our DFT code, r²SCAN DFPT Γ-point phonons, permittivity and Born charges with their ground state (15 atoms, 4×4×4 k-mesh, further k-points of its own for the field's response): 30 s on 16 vCPUs (AMD EPYC).", "pydefect, finite-size charge corrections, 15 runs: 2 to 4 s each on 4 vCPUs (AMD EPYC), summing to 41 s.", "Its runs, timed or not, include those on the perfect crystal, and any on an element, but not those behind its hull of competing phases."]}}